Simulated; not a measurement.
{"material": "amorphous Si₅₂B₄₈ oxynitride with 21% N", "nominal_atomic_percent": {"B": 18.51, "N": 12.9, "O": 48.53, "Si": 20.06}, "how_its_cells_were_made": "The learned potential PET-MAD-S 1.6 cooled 6 melts of about 101 atoms (starting temperature 4000 to 4400 K) at 110 to 120 K/ps, with its pressure corrected to DFT's, to 45% of their starting temperature, and then to 300 K in a few ps. VASP, in r²SCAN+rVV10 without spin, then relaxed each glass's atoms and volume at 0 K. Springs kept the hot anions from pairing. So fast a quench leaves more disorder than a real glass has, and the composition may really crystallise or unmix.", "caution": "Some of these results are doubtful; see the notes after them.", "cell": "Number 1 of 6. One cell's values scatter about the glass's.", "atoms_in_the_cell": {"B": 19, "N": 13, "O": 49, "Si": 20}, "structure": {"method": "A learned potential's quench, last relaxed in r²SCAN+rVV10 by our DFT code.", "cubic_cell_side_angstrom": 11.281, "positions_angstrom": {"B": [[4.71, 3.39, 7.23], [5.24, 1.31, 2.31], [7.64, 1.42, 10.0], [0.34, 9.57, 8.84], [9.5, 5.82, 2.61], [2.38, 2.77, 10.8], [0.04, 10.8, 11.14], [4.09, 0.98, 10.67], [6.33, 3.61, 1.64], [0.82, 6.6, 9.1], [1.15, 7.91, 7.08], [3.65, 11.16, 3.33], [6.75, 3.88, 10.34], [11.13, 4.98, 10.8], [11.05, 9.83, 3.66], [2.93, 4.69, 6.37], [6.16, 8.4, 8.88], [11.17, 1.59, 6.82], [6.27, 6.06, 8.91]], "N": [[9.72, 1.8, 6.75], [6.87, 4.25, 0.45], [2.77, 5.52, 5.43], [0.11, 10.2, 9.9], [10.78, 6.22, 3.21], [6.23, 6.98, 1.05], [3.25, 3.7, 7.3], [5.73, 7.26, 9.55], [0.5, 9.13, 7.54], [0.05, 5.61, 9.71], [6.59, 4.54, 2.73], [6.64, 9.4, 8.25], [9.2, 4.53, 3.18]], "O": [[2.41, 9.13, 0.43], [5.18, 2.22, 7.69], [10.94, 9.55, 5.0], [0.45, 0.4, 6.45], [6.82, 6.25, 7.67], [4.18, 10.42, 4.32], [0.62, 3.77, 3.05], [2.06, 7.24, 3.48], [4.22, 7.79, 4.88], [2.81, 1.18, 8.1], [7.52, 9.64, 1.24], [1.07, 7.0, 1.12], [7.4, 0.71, 11.14], [6.23, 4.81, 9.45], [3.66, 2.29, 10.65], [0.71, 2.6, 7.27], [10.87, 4.29, 0.6], [8.41, 0.87, 9.0], [0.09, 8.86, 2.75], [1.15, 0.1, 0.48], [1.86, 8.02, 5.94], [8.04, 2.98, 4.86], [5.12, 8.98, 0.36], [5.59, 2.48, 1.71], [4.82, 0.49, 9.63], [4.11, 1.17, 3.05], [6.0, 0.21, 2.09], [8.3, 4.13, 7.13], [8.54, 0.65, 2.23], [7.13, 2.68, 9.83], [8.62, 6.37, 1.71], [10.76, 1.95, 1.66], [6.21, 9.41, 5.56], [0.95, 6.73, 7.73], [1.83, 2.97, 0.76], [1.71, 3.06, 9.63], [5.56, 4.27, 6.62], [1.55, 7.53, 9.82], [10.49, 4.05, 5.41], [10.81, 11.1, 3.24], [4.78, 10.97, 7.11], [2.64, 10.63, 2.58], [7.35, 5.46, 5.12], [9.56, 10.48, 7.18], [3.75, 0.17, 0.4], [7.28, 0.29, 6.7], [5.81, 8.77, 3.06], [3.56, 6.81, 0.01], [10.16, 10.9, 0.59]], "Si": [[2.12, 7.6, 0.05], [7.4, 11.26, 1.29], [9.17, 3.25, 6.06], [7.01, 5.0, 6.64], [2.76, 7.1, 4.94], [2.49, 10.63, 0.96], [10.74, 4.59, 3.89], [2.1, 2.64, 8.09], [6.26, 10.31, 6.9], [0.68, 7.34, 2.68], [7.15, 5.64, 1.46], [8.7, 0.56, 7.44], [6.26, 8.66, 1.53], [10.12, 0.5, 1.95], [4.4, 0.87, 8.11], [5.06, 7.41, 11.15], [10.98, 10.23, 6.46], [5.09, 9.08, 4.46], [7.71, 4.32, 3.97], [0.43, 3.21, 1.54]]}}, "density": {"method": "The volume that VASP's r²SCAN+rVV10 gave after the learned potential's quench.", "known_error": "It was 4% from the measured density (root mean square) in 45 oxide glasses and dense films.", "g_per_cm3": 2.0}, "thermal_conductivity": {"method": "Calculated by the harmonic theory of Allen and Feldman, in r²SCAN+rVV10 without spin, by our plane-wave PAW DFT code. That relaxed the cell's atoms again at its volume, to 0.003 eV/Å, and found its force constants by perturbation theory, at 500 eV and Γ. They were interpolated to 4×4×4 wavevectors, with the long-ranged forces of the Born charges. A mode's diffusivity sums its couplings to the others by the heat flux, and we gave that sum's delta function a Gaussian's standard deviation of 1.7 meV, which is four spacings of the lower half of the modes. The modes have Bose–Einstein statistics, and the structure is frozen at every temperature. Anharmonicity, the long free paths of sound waves, any electrons' heat and a film's interfaces are left out.", "known_error": "It usually reads low, and it failed its check on films. For about 55 bulk oxide glasses at room temperature, it gave a median 0.8 of the measured value, and 0.65 to 1.1 for eight in ten. About a quarter of those were measured as diffusivities, which we multiplied by our own heat capacities. For 19 oxide and nitride films the median was 0.8 too, but that range was 0.5 to 1.6, and it predicted the changes between one laboratory's films no better than assuming none. In–Zn and In–Ga–Zn oxides read 0.45 to 0.75, and no oxide of Hf or Zr could be checked. Other temperatures are nearly unchecked, and the cold values can be much lower still, as Si₃N₄'s was at 100 K.", "at_300_k_w_per_m_k": 0.774, "along_x_y_and_z_at_300_k_w_per_m_k": [0.701, 0.763, 0.858], "by_temperature_w_per_m_k": {"100 K": 0.381, "150 K": 0.527, "200 K": 0.633, "250 K": 0.712, "300 K": 0.774, "400 K": 0.863, "500 K": 0.921, "600 K": 0.961}}, "dielectric_response": {"method": "Perturbation theory in r²SCAN+rVV10 by our DFT code, on a shifted 2×2×2 mesh, with the ions' part from the harmonic modes at Γ. One soft mode can dominate that part in a cell.", "known_error": "These weren't themselves checked against measurements. In 356 oxide cells both constants were a median 2% above those of a method in VASP, whose static constant erred by about 25% against measured oxides. That one was 1.6 to 1.8 times too high for five of nine films with much La or Zr, and only 0.4 to 0.6 of the four highest measured constants, those of Nb₂O₅, SrTa₂O₆, LaLuO₃ and a bismuth borate.", "electronic_dielectric_constant": 2.3, "static_dielectric_constant": 3.89, "mean_born_charges_e": {"B": 2.08, "N": -1.84, "O": -1.64, "Si": 3.24}}, "notes_on_the_results": {"caution": ["In this cell, as last relaxed in r²SCAN+rVV10 by our DFT code, boron has only two neighbours within 2 Å at 4 of 19 sites. The learned potential's fast quench often leaves such atoms, which a real glass needn't have. In r²SCAN+rVV10, cells with them typically have a harmonic mode at 1,800 to 2,100 cm⁻¹, which cells without them lack."]}, "run_times": ["r²SCAN+rVV10 relaxation, perturbation theory with a field and Allen–Feldman sums in our DFT code (101 atoms): 388 s on 16 vCPUs (AMD EPYC)."]}